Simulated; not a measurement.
{"step": "CH3C(CH)OH* → CH3C(CH)O* + H*", "face": "NiSi(111)", "about": "Part of a network of reactions for the thermal atomic layer deposition of NiSi on itself. The slab was cut from the crystal at rev-vdW-DF2's lattice (a = 5.156, b = 3.364, c = 5.600 Å), and is 8.2 Å thick, with its lowest 57% of atoms held and Ni and Si outermost. In rev-vdW-DF2 it had the lowest surface energy, by only 1 to 3%, of 39 endings of 9 low-index faces that aren't polar, each in its smallest cell, at chemical potentials midway between those of the film's equilibria with its two neighbouring solids. In rev-vdW-DF2's tests of this slab with Cl, CO and an adatom, a finer k-mesh than the energies' moved an energy of adsorption by up to 0.01 eV (0.8%), a wider cell (where the site was the same) by 0.009 eV (0.7%), and more held layers by 0.03 eV (2.3%), where the percentages are of those energies' mean size.", "method": "Plane-wave PAW DFT in our DFT code. rev-vdW-DF2 made the structures and vibrations, from starts that learned potentials proposed, and r²SCAN+rVV10, optB88-vdW and RPBE are single points on those structures. optB88-vdW is close kin to rev-vdW-DF2, so their agreement shows little, and RPBE has no dispersion, so it binds large fragments too weakly. A star marks what is adsorbed. Each fragment is alone in its cell on a clean face, where a film that grows is crowded and rough. Energies are electronic, with no zero-point energy unless they say so. The slab is Ni42Si48, with its lowest 51 atoms held, in a cell of 1.16 nm² by 27.5 Å, with a dipole correction. Its k-mesh is 2×2 shifted for structures and 3×3 shifted for energies, which are extrapolated from a Gaussian smearing of 0.2 eV. Each energy had a search for lower electronic states. rev-vdW-DF2's also tested for a magnet, and the other methods have spin only where it found one. Wavenumbers are with the slab held still, so by the reduced mass the stretch of a bond to one of its atoms is too low, by up to about half where that atom is much the lighter. Reactants and products are each at their lowest found, and apart, from runs that aren't among those timed here. Atoms count as bonded within 1.22 times the sum of their covalent radii plus 0.1 Å, and hollows of different stacking aren't told apart.", "search": "The learned potential PET-MAD began 18 scans and 40 guesses with the bonds half made, and refined the lowest, which it also tried at 24 other places. Another learned potential climbed from 32 copies of the lowest tops. DFT tried 4 of the lowest paths, and a lower one may exist. Moves between sites and conformers are taken to be faster than the step. One calculator jumped between all these structures, which is the likely cause of any warning on its trajectory's energy.", "known_errors": ["Against 15 barriers of small molecules on Ru, Rh, Ir and NiAl, derived from measurements (three are those of functionals that match molecular beams, one of them RPBE), the mean absolute error was 0.41 eV (46% of the mean size) in rev-vdW-DF2, 0.50 (55%) in r²SCAN+rVV10, 0.35 (39%) in optB88-vdW and 0.16 (18%) in RPBE. On average rev-vdW-DF2 put the 7 from the gas 0.56 eV (77%) too low, the 5 splittings on the surface 0.29 eV (31%) too low and the 3 recombinations 0.28 eV (22%) too high. In rev-vdW-DF2, 29 differences between them of over 0.2 eV (0.87 on average) were 58% off, and 86% had the right sign. So rev-vdW-DF2 missed our pass mark (0.2 eV and 25%, with differences under 50% off and 85% right in sign). RPBE met it. Trends between faces are barely tested. No measured case had a halogen, a precursor or a large ligand, or was on Mo or a silicide.", "A random 162 steps were searched again on PET-MAD alone, about three times as hard and from another seed. In rev-vdW-DF2 its top was over 0.1 eV lower (about 14% of a typical barrier) in 24, and that much higher in 11. Only 10 of the lower ones were converged saddles that lead to the products, and those were at most 0.5 eV lower.", "As a test of the program alone, VASP made r²SCAN+rVV10 single points on the same structures for 1099 steps of smaller fragments without spin. Its barriers differed from our DFT code's by a mean 0.004 eV (0.6% of their mean size), and by at most 0.03."], "outcome": "The top is a saddle that was converged on DFT's forces, with a negative curvature along its mode. DFT relaxations from its two sides gave the structures before and after it. Those could stop at 0.05 eV/Å, so either may be a shelf and no true minimum.", "top_above_the_reactants_eV": {"rev-vdW-DF2": 0.6, "r²SCAN+rVV10": 0.64, "optB88-vdW": 0.69, "RPBE": 0.74, "range": "0.14 eV, 21% of their mean size (0.09 eV without RPBE)"}, "reaction_energy_eV": {"rev-vdW-DF2": -1.2, "r²SCAN+rVV10": -1.33, "optB88-vdW": -1.26, "RPBE": -1.28, "range": "0.13 eV, 10% of their mean size (0.13 eV without RPBE)", "signs": "agree"}, "rates": {"about": "By transition-state theory, at kT/h over the highest in free energy of the top and the two sides, with no tunnelling, diffusion or count of equivalent paths. Where two fragments meet, a constant is per site, and is to be multiplied by both coverages. The adsorbate's atoms vibrate harmonically on a rigid slab, with imaginary modes and those under 50 cm⁻¹ raised to that, which understates the entropy of what is loosely bound.", "°C": [200, 300, 400], "forward": {"rev-vdW-DF2_zero_point_change_to_the_top_eV": -0.18, "rev-vdW-DF2_prefactor_over_the_top_at_300_°C_per_s": "3.2e+12", "log10_rate_constant_per_s": {"rev-vdW-DF2": [8.0, 8.8, 9.4], "r²SCAN+rVV10": [7.6, 8.5, 9.1], "optB88-vdW": [7.1, 8.1, 8.8], "RPBE": [6.6, 7.7, 8.4], "range": [1.4, 1.1, 1.0], "range_without_RPBE": [0.9, 0.7, 0.6]}}, "backward": {"rev-vdW-DF2_zero_point_change_to_the_top_eV": -0.1, "rev-vdW-DF2_prefactor_over_the_top_at_300_°C_per_s": "8.0e+11", "log10_rate_constant_per_s": {"rev-vdW-DF2": [-6.3, -3.1, -0.9], "r²SCAN+rVV10": [-8.1, -4.6, -2.1], "optB88-vdW": [-7.9, -4.4, -2.0], "RPBE": [-8.6, -5.0, -2.4], "range": [2.3, 1.9, 1.5], "range_without_RPBE": [1.8, 1.5, 1.2]}}}, "in_rev-vdW-DF2": {"apart": {"CH3C(CH)OH*": "C to 2 Si; C to 1 Si", "CH3C(CH)O*": "C to 2 Si; O to 1 Si", "H*": "H to 1 Si"}, "along_the_path": {"before": {"eV_against_the_top_on_the_structures_mesh": -0.23, "parting_O8–H9_Å": 1.01, "bonded": "C to 1 Ni and 1 Si; C to 1 Si; O to 1 Si"}, "top": {"eV_against_the_top_on_the_structures_mesh": 0.0, "parting_O8–H9_Å": 1.28, "bonded": "C to 1 Ni and 1 Si; C to 1 Si; O to 1 Si"}, "after": {"eV_against_the_top_on_the_structures_mesh": -0.62, "parting_O8–H9_Å": 2.18, "bonded": "C to 1 Ni and 1 Si; C to 1 Si; O to 1 Si; H to 1 Ni and 1 Si"}}, "at_the_top": {"bonds_to_the_slab_Å": {"C1–Si(s)": [1.82], "C1–Ni(s)": [2.23], "C3–Si(s)": [2.0], "O8–Si(s)": [1.78]}, "own_bonds_Å": {"C1–H2": 1.1, "C1–C3": 1.51, "C3–C4": 1.51, "C4–H5": 1.1, "C4–H6": 1.1, "C4–H7": 1.1, "C3–O8": 1.52}, "bader_charge_e": -1.96, "bader_charges_e": {"C1": -0.91, "H2": 0.04, "C3": -0.2, "C4": 0.03, "H5": 0.02, "H6": 0.01, "H7": 0.02, "O8": -1.18, "H9": 0.22}, "work_function_eV": {"clean": 4.92, "with_it": 4.56}, "d_band_centre_of_the_bonded_atoms_when_clean_eV": -2.02, "largest_move_of_a_slab_atom_Å": 0.7, "wavenumbers_cm-1": "1222i 167 169 238 253 311 354 436 510 580 668 700 741 881 919 1013 1017 1042 1133 1182 1352 1423 1431 2930 3001 3015 3016", "structure_Å": "C1 0.00 0.00 1.34; H2 0.48 -0.11 2.32; C3 -1.51 -0.07 1.35; C4 -2.15 0.33 2.66; H5 -3.24 0.23 2.62; H6 -1.76 -0.29 3.48; H7 -1.91 1.39 2.87; O8 -1.92 -1.50 1.07; H9 -3.09 -1.43 0.53; Ni(s) 1.14 -1.20 -0.15; Si(s) 0.64 1.06 0.00; Si(s) -2.36 0.71 -0.28; Si(s) -0.91 -2.01 -0.31"}}, "run_times": ["a search for a fragment's poses with the learned potential PET-MAD (99 atoms): 534 s on 16 vCPUs (AMD EPYC).", "a search for a step's saddles with the learned potential PET-MAD (99 atoms): 978 s on 16 vCPUs (AMD EPYC).", "rev-vdW-DF2 search for a saddle and its ends in our DFT code, with the learned potential PET-MAD choosing the steps, 2 runs (99 atoms): 326 to 1,012 s each on 16 vCPUs (AMD EPYC).", "rev-vdW-DF2 relaxation of a slab in our DFT code (90 atoms): 40 s on 16 vCPUs (AMD EPYC).", "rev-vdW-DF2 single point on a slab in our DFT code, with a search for lower electronic states, 3 runs (90 to 99 atoms): 25 to 438 s each on 16 vCPUs (AMD EPYC).", "r²SCAN+rVV10 single point on a slab in our DFT code, with a search for lower electronic states, 2 runs (90 to 99 atoms): 169 to 171 s each on 16 vCPUs (AMD EPYC).", "optB88-vdW single point on a slab in our DFT code, with a search for lower electronic states, 2 runs (90 to 99 atoms): 38 to 58 s each on 16 vCPUs (AMD EPYC).", "RPBE single point on a slab in our DFT code, with a search for lower electronic states, 2 runs (90 to 99 atoms): 40 to 59 s each on 16 vCPUs (AMD EPYC).", "searches for saddles and their ends with a learned potential, and not DFT (99 atoms): 17 s on one shared H100.", "rev-vdW-DF2 force constants of an adsorbate by finite differences in our DFT code, 2 runs (99 atoms): 338 to 480 s each on 16 vCPUs (AMD EPYC)."]}